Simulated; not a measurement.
{"step": "CH2NC* → CH2* + CN*", "face": "IrSi(011)", "about": "Part of a network of reactions for the thermal atomic layer deposition of IrSi on itself. The slab was cut from the crystal at rev-vdW-DF2's lattice (a = 5.556, b = 3.295, c = 6.265 Å), and is 7.4 Å thick, with its lowest 50% of atoms held and Si outermost. In rev-vdW-DF2 it had the lowest surface energy, by only 1 to 3%, of 38 endings of 9 low-index faces that aren't polar, each in its smallest cell, at chemical potentials midway between those of the film's equilibria with its two neighbouring solids. In rev-vdW-DF2's tests of this slab with Cl, CO and an adatom, a finer k-mesh than the energies' moved an energy of adsorption by up to 0.03 eV (1.6%), and more held layers by 0.07 eV (4.1%), where the percentages are of those energies' mean size.", "method": "Plane-wave PAW DFT in our DFT code. rev-vdW-DF2 made the structures and vibrations, from starts that learned potentials proposed, and r²SCAN+rVV10, optB88-vdW and RPBE are single points on those structures. optB88-vdW is close kin to rev-vdW-DF2, so their agreement shows little, and RPBE has no dispersion, so it binds large fragments too weakly. A star marks what is adsorbed. Each fragment is alone in its cell on a clean face, where a film that grows is crowded and rough. Energies are electronic, with no zero-point energy unless they say so. The slab is Ir48Si48, with its lowest 48 atoms held, in a cell of 1.57 nm² by 25 Å, with a dipole correction. Its k-mesh is 2×2 shifted for structures and 2×2 shifted for energies, which are extrapolated from a Gaussian smearing of 0.2 eV. Each energy had a search for lower electronic states. rev-vdW-DF2's also tested for a magnet, and the other methods have spin only where it found one. Wavenumbers are with the slab held still, so by the reduced mass the stretch of a bond to one of its atoms is too low, by up to about half where that atom is much the lighter. Reactants and products are each at their lowest found, and apart, from runs that aren't among those timed here. Atoms count as bonded within 1.22 times the sum of their covalent radii plus 0.1 Å, and hollows of different stacking aren't told apart.", "search": "The learned potential PET-MAD began 18 scans and 40 guesses with the bonds half made, and refined the lowest, which it also tried at 24 other places. Another learned potential climbed from 32 copies of the lowest tops. DFT tried 3 of the lowest paths, and a lower one may exist. Moves between sites and conformers are taken to be faster than the step. One calculator jumped between all these structures, which is the likely cause of any warning on its trajectory's energy.", "known_errors": ["Against 15 barriers of small molecules on Ru, Rh, Ir and NiAl, derived from measurements (three are those of functionals that match molecular beams, one of them RPBE), the mean absolute error was 0.41 eV (46% of the mean size) in rev-vdW-DF2, 0.50 (55%) in r²SCAN+rVV10, 0.35 (39%) in optB88-vdW and 0.16 (18%) in RPBE. On average rev-vdW-DF2 put the 7 from the gas 0.56 eV (77%) too low, the 5 splittings on the surface 0.29 eV (31%) too low and the 3 recombinations 0.28 eV (22%) too high. In rev-vdW-DF2, 29 differences between them of over 0.2 eV (0.87 on average) were 58% off, and 86% had the right sign. So rev-vdW-DF2 missed our pass mark (0.2 eV and 25%, with differences under 50% off and 85% right in sign). RPBE met it. Trends between faces are barely tested. No measured case had a halogen, a precursor or a large ligand, or was on Mo or a silicide.", "A random 162 steps were searched again on PET-MAD alone, about three times as hard and from another seed. In rev-vdW-DF2 its top was over 0.1 eV lower (about 14% of a typical barrier) in 24, and that much higher in 11. Only 10 of the lower ones were converged saddles that lead to the products, and those were at most 0.5 eV lower.", "As a test of the program alone, VASP made r²SCAN+rVV10 single points on the same structures for 1099 steps of smaller fragments without spin. Its barriers differed from our DFT code's by a mean 0.004 eV (0.6% of their mean size), and by at most 0.03."], "outcome": "The top is a saddle that was converged on DFT's forces, with a negative curvature along its mode. DFT relaxations from its two sides gave the structures before and after it. Those could stop at 0.05 eV/Å, so either may be a shelf and no true minimum.", "top_above_the_reactants_eV": {"rev-vdW-DF2": 1.59, "r²SCAN+rVV10": 1.45, "optB88-vdW": 1.49, "RPBE": 1.47, "range": "0.14 eV, 9% of their mean size (0.14 eV without RPBE)"}, "reaction_energy_eV": {"rev-vdW-DF2": 0.23, "r²SCAN+rVV10": 0.05, "optB88-vdW": 0.28, "RPBE": 0.3, "range": "0.25 eV, 116% of their mean size (0.23 eV without RPBE)", "signs": "agree"}, "rates": {"about": "By transition-state theory, at kT/h over the highest in free energy of the top and the two sides, with no tunnelling, diffusion or count of equivalent paths. Where two fragments meet, a constant is per site, and is to be multiplied by both coverages. The adsorbate's atoms vibrate harmonically on a rigid slab, with imaginary modes and those under 50 cm⁻¹ raised to that, which understates the entropy of what is loosely bound.", "°C": [200, 300, 400], "forward": {"rev-vdW-DF2_zero_point_change_to_the_top_eV": -0.12, "rev-vdW-DF2_prefactor_over_the_top_at_300_°C_per_s": "1.2e+14", "log10_rate_constant_per_s": {"rev-vdW-DF2": [-1.7, 1.2, 3.2], "r²SCAN+rVV10": [-0.2, 2.5, 4.3], "optB88-vdW": [-0.6, 2.1, 4.0], "RPBE": [-0.4, 2.2, 4.1], "range": [1.5, 1.3, 1.1], "range_without_RPBE": [1.5, 1.3, 1.1]}}, "backward": {"rev-vdW-DF2_zero_point_change_to_the_top_eV": -0.07, "rev-vdW-DF2_prefactor_over_the_top_at_300_°C_per_s": "9.7e+13", "log10_rate_constant_per_s": {"rev-vdW-DF2": [0.1, 2.6, 4.4], "r²SCAN+rVV10": [-0.3, 2.3, 4.1], "optB88-vdW": [1.7, 3.9, 5.5], "RPBE": [2.2, 4.3, 5.8], "range": [2.5, 2.0, 1.7], "range_without_RPBE": [2.0, 1.6, 1.4]}}}, "in_rev-vdW-DF2": {"apart": {"CH2NC*": "C to 2 Ir; C to 1 Si", "CH2*": "C to 1 Ir and 1 Si", "CN*": "C to 1 Ir; N to 1 Si"}, "along_the_path": {"before": {"eV_against_the_top_on_the_structures_mesh": -1.51, "parting_N2–C3_Å": 1.46, "bonded": "C to 2 Ir; C to 1 Si"}, "top": {"eV_against_the_top_on_the_structures_mesh": 0.0, "parting_N2–C3_Å": 2.53, "bonded": "C to 1 Ir; C to 1 Si"}, "after": {"eV_against_the_top_on_the_structures_mesh": -0.4, "parting_N2–C3_Å": 4.33, "bonded": "C to 2 Ir; C to 1 Ir and 1 Si"}}, "at_the_top": {"bonds_to_the_slab_Å": {"C1–Ir(s)": [1.96], "C3–Si(s)": [1.81]}, "own_bonds_Å": {"C1–N2": 1.18, "C3–H4": 1.09, "C3–H5": 1.09}, "bader_charge_e": -1.07, "bader_charges_e": {"C1": 0.69, "N2": -1.17, "C3": -0.74, "H4": 0.07, "H5": 0.08}, "work_function_eV": {"clean": 4.95, "with_it": 5.19}, "d_band_centre_of_the_bonded_atoms_when_clean_eV": -2.08, "moment_of_the_cell_μB": 0.44, "largest_move_of_a_slab_atom_Å": 0.29, "wavenumbers_cm-1": "163i 68 90 140 309 383 399 436 614 680 760 1335 2000 3034 3138", "structure_Å": "C1 0.00 0.00 1.21; N2 0.52 -0.19 2.25; C3 3.04 -0.30 2.02; H4 3.20 0.59 2.64; H5 2.87 -1.23 2.57; Ir(s) -0.78 0.43 -0.54; Si(s) 3.23 -0.31 0.21"}}, "run_times": ["a search for a fragment's poses with the learned potential PET-MAD (101 atoms): 333 s on 16 vCPUs (AMD EPYC).", "a search for a step's saddles with the learned potential PET-MAD (101 atoms): 1,069 s on 16 vCPUs (AMD EPYC).", "rev-vdW-DF2 search for a saddle and its ends in our DFT code, with the learned potential PET-MAD choosing the steps (101 atoms): 978 s on 16 vCPUs (AMD EPYC).", "rev-vdW-DF2 relaxation of a slab in our DFT code (96 atoms): 55 s on 16 vCPUs (AMD EPYC).", "rev-vdW-DF2 single point on a slab in our DFT code, with a search for lower electronic states, 3 runs (96 to 101 atoms): 29 to 692 s each on 16 vCPUs (AMD EPYC, Intel Xeon).", "r²SCAN+rVV10 single point on a slab in our DFT code, with a search for lower electronic states, 2 runs (96 to 101 atoms): 116 to 269 s each on 16 vCPUs (AMD EPYC).", "optB88-vdW single point on a slab in our DFT code, with a search for lower electronic states, 2 runs (96 to 101 atoms): 31 to 462 s each on 16 vCPUs (AMD EPYC).", "RPBE single point on a slab in our DFT code, with a search for lower electronic states, 2 runs (96 to 101 atoms): 21 to 320 s each on 16 vCPUs (AMD EPYC).", "searches for saddles and their ends with a learned potential, and not DFT (101 atoms): 19 s on one shared H100.", "rev-vdW-DF2 force constants of an adsorbate by finite differences in our DFT code (101 atoms): 730 s on 16 vCPUs (AMD EPYC)."]}